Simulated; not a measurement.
{"formula": "Ni12RhGe3", "space_group": "P4/mmm", "property": "orbital make-up of the electronic states", "method": {"name": "r²SCAN, with Löwdin's projections of the states", "program": "our DFT code", "known_error": "In our tests on 61 crystals, our DFT code and VASP agreed within 0.05 eV on a centre and 1 point on a share nine times in ten, but another choice of orbitals often changes a share by 10 to 60% of itself, and typically moves a centre by 0.1 eV, or by 0.3 for an early metal's d and 0.7 for a metal's p."}, "notes": ["Our DFT code projects the states on free atoms' orbitals, made orthogonal by Löwdin's method, and our own script averages over energy, so counts and shares are approximate.", "A shell's centre is the mean energy of the middle 80% of its filled states, over all its element's atoms, and its marks are the means around their 10% and 90% points. Its count includes its share of the bonds, so a formally empty shell has one too.", "Energies are from the Fermi level, and states are counted down to −12 eV, or −17 for Ge 4s and Ge 4p. A shell may have gaps between its marks, so its centre is a mean and needn't be a level. Weight in a distant band can pull a mark far out, and the centre too.", "Densities of states are of both spins, and are converged to about 5%, except beside narrow peaks and in dips. Those at the Fermi level are averaged over about 0.1 eV, so beside a steep edge they take in its tail.", "The rest of the states lies in shells that aren't named, such as most elements' outer s, or in no orbital, as between the atoms. Most metals' empty p shells aren't projected on, so their neighbours' counts and shares take in part of that weight.", "The remaining notes are on the crystal's structure and ground state.", "r²SCAN can give a metal moments that are too large, or that the real one lacks, and can choose the wrong order."], "caution": "The crystal's structure or ground state is in some doubt; see the notes after the results.", "structure": {"cell": {"a": 3.553, "c": 14.166}, "sites": [["Ni", "1a", 0, 0, 0], ["Ni", "1b", 0, 0, 0.5], ["Ni", "2g", 0, 0, 0.2522], ["Ni", "4i", 0, 0.5, 0.1272], ["Ni", "4i", 0, 0.5, 0.3759], ["Rh", "1c", 0.5, 0.5, 0], ["Ge", "1d", 0.5, 0.5, 0.5], ["Ge", "2h", 0.5, 0.5, 0.2524]], "relaxed_in": "r²SCAN", "starting_structure": "a calculated one from the Alexandria database"}, "values": {"filled_shells": {"Ni 3d": {"electrons_per_atom": 8.8, "centre_eV": -2.16, "lower_mark_eV": -4.2, "upper_mark_eV": -0.7}, "Rh 4d": {"electrons_per_atom": 8.3, "centre_eV": -3.31, "lower_mark_eV": -5.4, "upper_mark_eV": -0.7}, "Ge 4s": {"electrons_per_atom": 1.5, "centre_eV": -9.92, "lower_mark_eV": -11.8, "upper_mark_eV": -3.7}, "Ge 4p": {"electrons_per_atom": 3.1, "centre_eV": -4.99, "lower_mark_eV": -7.4, "upper_mark_eV": -2.2}}, "states_at_the_fermi_level_per_eV_per_atom": 0.77, "mean_states_per_eV_per_atom_in_ranges_from_the_fermi_level": {"−1.5 to 0 eV": 1.76, "−0.3 to 0 eV": 0.85, "0 to 0.3 eV": 0.71, "0 to 1.5 eV": 0.54}, "shares_at_the_fermi_level_percent": {"Ni 3d": 85, "Rh 4d": 7, "Ge 4p": 4, "Ge 4s": 1, "the rest": 4}, "states_at_the_fermi_level_per_eV_per_atom_of_its_element": {"Ni 3d": 0.87, "Rh 4d": 0.85, "Ge 4s": 0.031, "Ge 4p": 0.16}}, "ground_state": {"method": "r²SCAN", "program": "our DFT code", "energy_above_hull_meV_per_atom": 48, "magnetic_order": "ferromagnetic", "kind_of_order_is_decided_in_this_method": false}, "notes_on_the_results": {"notes": ["Within 1.5 eV of the Fermi level the density of states, per eV and atom and averaged over about 0.1 eV, is highest (2.83) at −1.35 eV. Within 1.5 eV of the Fermi level it is lowest (0.33) at the upper end of that range.", "The remaining notes are on the crystal's structure and ground state.", "The magnetic order is undecided, since the lowest states are too close to rank with confidence.", "The ground state leaves out spin–orbit coupling, which is strong on Rh, and can change or remove the moments, and with them the order and any gap."]}, "run_times": {"this_property": ["Our DFT code, r²SCAN single point with density of states (16 atoms, 300 k-points, 1,805-point k-mesh for the density of states, spin-polarised): 1.7 min on 16 vCPUs (Intel Xeon)."]}}